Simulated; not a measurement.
{"formula": "Y2AuZn3Ga4", "space_group": "P-4m2", "property": "orbital make-up of the electronic states", "method": {"name": "r²SCAN, with Löwdin's projections of the states", "program": "our DFT code", "known_error": "In our tests on 61 crystals, our DFT code and VASP agreed within 0.05 eV on a centre and 1 point on a share nine times in ten, but another choice of orbitals often changes a share by 10 to 60% of itself, and typically moves a centre by 0.1 eV, or by 0.3 for an early metal's d and 0.7 for a metal's p."}, "notes": ["Our DFT code projects the states on free atoms' orbitals, made orthogonal by Löwdin's method, and our own script averages over energy, so counts and shares are approximate.", "A shell's centre is the mean energy of the middle 80% of its filled states, over all its element's atoms, and its marks are the means around their 10% and 90% points. Its count includes its share of the bonds, so a formally empty shell has one too.", "In our tests against measurement (in arXiv:1505.05245 and arXiv:2007.11150), r²SCAN put the d states of Zn and Cd 1.6 to 3.2 eV too high.", "Energies are from the Fermi level, and states are counted down to −12 eV, or −17 for Y 4d, Zn 3d, Ga 4s and Ga 4p. A shell may have gaps between its marks, so its centre is a mean and needn't be a level. Weight in a distant band can pull a mark far out, and the centre too.", "Densities of states are of both spins, and are converged to about 5%, except beside narrow peaks and in dips. Those at the Fermi level are averaged over about 0.1 eV, so beside a steep edge they take in its tail.", "The rest of the states lies in shells that aren't named, such as most elements' outer s, or in no orbital, as between the atoms. Most metals' empty p shells aren't projected on, so their neighbours' counts and shares take in part of that weight.", "The d shell of Y is wide enough to take in part of the neighbours' states, so its weight in the filled states and at the Fermi level can be too high.", "These states are calculated without spin–orbit coupling, which would split Au 5d."], "values": {"filled_shells": {"Y 4d": {"electrons_per_atom": 2.3, "centre_eV": -2.32, "lower_mark_eV": -7.1, "upper_mark_eV": -0.3}, "Au 5d": {"electrons_per_atom": 9.5, "centre_eV": -5.26, "lower_mark_eV": -6.5, "upper_mark_eV": -3.6}, "Zn 3d": {"electrons_per_atom": 9.9, "centre_eV": -7.77, "lower_mark_eV": -8.2, "upper_mark_eV": -7.3}, "Ga 4s": {"electrons_per_atom": 1.3, "centre_eV": -6.86, "lower_mark_eV": -9.8, "upper_mark_eV": -2.3}, "Ga 4p": {"electrons_per_atom": 2.8, "centre_eV": -3.21, "lower_mark_eV": -7.6, "upper_mark_eV": -0.7}}, "states_at_the_fermi_level_per_eV_per_atom": 0.3, "mean_states_per_eV_per_atom_in_ranges_from_the_fermi_level": {"−1.5 to 0 eV": 0.41, "−0.3 to 0 eV": 0.34, "0 to 0.3 eV": 0.27, "0 to 1.5 eV": 0.22}, "shares_at_the_fermi_level_percent": {"Y 4d": 40, "Ga 4p": 40, "Ga 4s": 5, "Au 5d": 3, "Zn 3d": 1, "the rest": 11}, "states_at_the_fermi_level_per_eV_per_atom_of_its_element": {"Y 4d": 0.6, "Au 5d": 0.1, "Zn 3d": 0.014, "Ga 4s": 0.037, "Ga 4p": 0.3}}, "structure": {"cell": {"a": 4.131, "c": 10.715}, "sites": [["Y", "2g", 0, 0.5, 0.2508], ["Au", "1a", 0, 0, 0], ["Zn", "1b", 0.5, 0.5, 0], ["Zn", "2g", 0, 0.5, 0.637], ["Ga", "1c", 0.5, 0.5, 0.5], ["Ga", "1d", 0, 0, 0.5], ["Ga", "2g", 0, 0.5, 0.8591]], "relaxed_in": "r²SCAN", "starting_structure": "a calculated one from the Alexandria database"}, "ground_state": {"method": "r²SCAN", "program": "our DFT code", "energy_above_hull_meV_per_atom": 27, "magnetic_order": "none"}, "notes_on_the_results": {"notes": ["Within 1.5 eV of the Fermi level the density of states, per eV and atom and averaged over about 0.1 eV, is highest (0.48) at −0.95 eV. Within 1.5 eV of the Fermi level it is lowest (0.093) at +1.25 eV."]}, "run_times": {"this_property": ["Our DFT code, r²SCAN single point with density of states (10 atoms, 324 k-points, 1,536-point k-mesh for the density of states): 31 s on 16 vCPUs (AMD EPYC)."]}}